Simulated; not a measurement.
{"formula": "In2HfSe3", "space_group": "P2_1/m", "property": "lattice thermal conductivity", "of": {"temperature_K": 600}, "method": {"name": "the phonons' Boltzmann equation with three-phonon, four-phonon and isotope scattering but none by electrons, and wave-like tunnelling between branches, on forces from r²SCAN+rVV10", "program": "The DFT code, phono3py 4.13 and FourPhonon 1.3, with our own scripts for the force constants", "known_error": "In our tests near 300 K, some in PBEsol, crystals that were too anharmonic for this method or had imaginary modes came out at 0.3 to 4 times the measured value."}, "notes": ["The crystal is taken as perfectly ordered, and any mixing of its elements on one kind of site, as in a solid solution, would usually lower the conductivity, and greatly if their masses differ widely.", "Wavevectors q are in the reciprocal axes of the conventional cell.", "The values leave out spin–orbit coupling."], "caution": "Some of these results are doubtful; see the notes after them.", "values": {"conductivity_W_per_m_K": null}, "structure": {"cell": {"a": 9.223, "b": 3.823, "c": 9.285, "beta": 100.01}, "sites": [["In", "2e", 0.0029, 0.25, 0.1811], ["In", "2e", 0.7529, 0.25, 0.5551], ["Hf", "2e", 0.4044, 0.25, 0.8272], ["Se", "2e", 0.1468, 0.25, 0.6587], ["Se", "2e", 0.4979, 0.25, 0.3292], ["Se", "2e", 0.679, 0.25, -0.0015]], "relaxed_in": "r²SCAN+rVV10", "starting_structure": "a guess, made by putting other elements into another crystal's structure, and relaxing or resizing it with learned potentials"}, "ground_state": {"method": "r²SCAN+rVV10", "program": "dft", "energy_above_hull_meV_per_atom": 47, "magnetic_order": "none"}, "notes_on_the_results": {"notes": ["The conductivity isn't settled, since in displacements as large as thermal motion's at 600 K the cubic forces are 31.8% of the harmonic ones, and we trust force constants of the lattice at rest only up to 30%. The fitted force constants give no imaginary phonon.", "Its phonons' widths are on average 27.9% of their frequencies, counting none as over 100%, where we trust this perturbation theory only up to 8%. Without four-phonon scattering, whose calculated rates are unsure once they are so high, the mean width would be 13.9%. Much of the heat would pass by tunnelling between modes, which this method overestimates in a crystal of weakly bound layers, chains or molecules. The solution itself came to 0.26 W/(m K), as a mean over directions. That and the figures below may be far off, and count as no values. In our tests, crystals that were too anharmonic mostly came out at 0.4 to 0.9 times their measured conductivities, but CuI at 4 times. The force constants were fitted to the forces in 118 randomly displaced supercells, without the long-range forces of Born charges, for which the crystal's gap in r²SCAN+rVV10 is too narrow.", "By direction, the solution came to 0.18 W/(m K) along a, 0.38 along b and 0.22 along c. The lowest isn't settled, since much of it is tunnelling between modes, which this method overestimates across weakly bound layers or chains. The middle principal value, 0.22, may be too high, since 78% of it is tunnelling between modes, which this method overestimates across weakly bound chains or molecules.", "The heat capacity is 1.53 MJ/(m³ K). In displacements as large as classical thermal motion's, the cubic forces are 32% of the harmonic ones. The strongest bonds set that figure, which says little of a loosely held atom. Over all the modes, most of which carry little heat, the phonons' widths are on average 27.9% of their frequencies, and would be 13.9% without four-phonon scattering. Four-phonon collisions make 44% of the scattering of those that carry the heat.", "Half of the heat is carried by phonons below 49 cm⁻¹, and nine tenths below 169, in a spectrum that reaches 207. Half is carried by free paths of over 0.61 nm, in modes that hold 2.8% of the heat capacity. Half is carried by phonons that are faster than 1.2 km/s, and half by those that live longer than 0.50 ps. These medians follow whichever modes still carry the heat, so more scattering can raise them.", "By frequency, in steps of 20 cm⁻¹ from zero, the shares of the heat are 35, 12, 8, 8, 5, 4, 6, 7, 8 and 5%, with 1% above 200. By branch, counted from the lowest at each wavevector, the first 6 carry 14, 17, 14, 1, 1 and 2%, and the other 30 together 52%.", "These are the 8 modes with the largest shares of the heat on this mesh of 735 wavevectors, each with its number of equivalent wavevectors, its frequency, speed and lifetime, and their joint share: branch 3 at q = (0, 1/15, 0), ×2, 19 cm⁻¹, 3.0 km/s, 3.3 ps, 2.6%; branch 3 at q = (1/7, 1/15, 0), ×4, 20 cm⁻¹, 2.8 km/s, 2.1 ps, 2.4%; branch 2 at q = (1/7, 0, −1/7), ×2, 11 cm⁻¹, 1.7 km/s, 8.4 ps, 1.9%; branch 3 at q = (0, 0, 1/7), ×2, 12 cm⁻¹, 2.3 km/s, 4.1 ps, 1.7%; branch 2 at q = (0, 1/15, 0), ×2, 11 cm⁻¹, 1.8 km/s, 5.7 ps, 1.7%; branch 2 at q = (0, 0, 1/7), ×2, 10 cm⁻¹, 1.8 km/s, 6.5 ps, 1.7%; branch 3 at q = (1/7, 0, 0), ×2, 13 cm⁻¹, 2.5 km/s, 3.0 ps, 1.4%; branch 3 at q = (1/7, 0, −1/7), ×2, 14 cm⁻¹, 1.9 km/s, 4.7 ps, 1.2%. The modes nearest Γ also stand for the longer waves that the mesh misses, so their shares, and those of the lowest frequencies, depend on the mesh. The four-phonon rates are sampled at random, so the lifetime and share of a mode that is scattered mostly that way can be far off.", "It would be 35% higher without four-phonon scattering, the same with one isotope of each element, and the same by relaxation times, which treat every collision as resisting the flow. Tunnelling between modes gives 69% of it, or 0.18 W/(m K), which is left out of the shares of the heat above. Our own correction for the longest sound waves, which phono3py's mesh samples poorly, gives 3% of the conductivity. In grains of 100 nm, whose walls scatter every phonon, it is 0.26 W/(m K), or 100% as much. That includes 0.18 W/(m K) of tunnelling, which was calculated again with the walls' scattering added to the modes' widths. Of the heat in those grains, tunnelling aside, half is carried below 51 cm⁻¹ and nine tenths below 169, and the lowest three branches carry 43%. Tunnelling isn't calculated again for the mean values without four-phonon scattering and with one isotope of each element, but is held at 0.18 W/(m K).", "By the fitted force constants, the lowest optical mode at Γ is 30 cm⁻¹, moving the atoms mostly along b, with 87% of its kinetic energy on In (48% on In1 and 39% on In2) and 13% on Se (12% on Se1); and the lowest mode of the waves that double the cell, at q = (1/2, 0, 0), is 7 cm⁻¹, moving the atoms mostly along b, with 41% of its kinetic energy on In (21% on In1 and 19% on In2), 34% on Se (13% on Se1 and 11% on Se2) and 25% on Hf. Under 40 cm⁻¹ the fit can be off by tens of cm⁻¹, and can hide a weak instability. A mode can be low because its atoms are heavy, so these shares needn't show which atom is held most loosely.", "At 600 K its phonons are strongly damped. Heat then also shifts their frequencies, which is left out, and can change the value by a third or more.", "As calculated, the crystal has no gap, or one of under 0.1 eV. Heat that electrons carry, which is most of a good metal's, is left out, and so is their scattering of phonons. An element's sites are numbered in the order in which the structure lists them.", "In its harmonic spectrum, by frozen waves, a mode at Γ or on the zone's boundary is too soft, beside the calculation's noise, to be sure of its frequency or that it's real.", "The remaining notes are on the crystal's structure and ground state.", "The crystal's relaxation moved far from the starting structure.", "In r²SCAN+rVV10, a gap as narrow as this crystal's is often half the real one, or less."]}, "run_times": {"this_property": ["Drawing of randomly displaced supercells: 2 s on 4 vCPUs (AMD EPYC).", "r²SCAN+rVV10 single point, 122 runs: from 22 s (36 atoms, 3×3×3 k-mesh) to 2.6 min (60 atoms, 28 k-points) on 16 vCPUs, summing to 1.9 h.", "phono3py and FourPhonon, phonon Boltzmann transport with three-phonon scattering and randomly sampled four-phonon processes, after a fit of force constants to given forces (12 atoms, 735 three-phonon q-points): 3.9 min on 16 vCPUs (Intel Xeon).", "Together these used 31 vCPU-hours."]}}